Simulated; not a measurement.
{"formula": "Y4RuIr3", "space_group": "I4/mmm", "property": "Mössbauer parameters", "of": {"nucleus": "193Ir"}, "method": {"name": "r²SCAN", "program": "dft", "known_error": "These runs use's own PAW data, which differ from the ground state's."}, "notes": ["Spin–orbit coupling is left out, which can move the gradients at and beside Ir. In our tests it moved some heavy elements' by next to nothing, and Bi's in Bi₂Se₃ by over half."], "caution": "Some of these results are doubtful; see the notes after them.", "values": {"sites": {"Ir1": {"isomer_shift_mm_per_s": 1.39, "quadrupole_splitting_mm_per_s": 1.03, "Vzz_1e21_V_per_m2": 6.65, "asymmetry": 0, "Vzz_axis": "along c"}, "Ir2": {"isomer_shift_mm_per_s": 1.22, "quadrupole_splitting_mm_per_s": -0.57, "Vzz_1e21_V_per_m2": -3.71, "asymmetry": 0, "Vzz_axis": "along c"}}, "mean_isomer_shift_mm_per_s": 1.28}, "structure": {"cell": {"a": 4.822, "c": 13.628}, "sites": [["Y", "8g", 0, 0.5, 0.1243], ["Ru", "2a", 0, 0, 0], ["Ir", "2b", 0, 0, 0.5], ["Ir", "4e", 0, 0, 0.2489]], "relaxed_in": "r²SCAN", "starting_structure": "a guess, made by putting other elements into another crystal's structure, and relaxing or resizing it with learned potentials"}, "ground_state": {"method": "r²SCAN", "program": "dft", "energy_above_hull_meV_per_atom": 20, "magnetic_order": "none"}, "notes_on_the_results": {"notes": ["The parameters are for atoms at rest. Velocities are for the γ ray of 73 keV. The splitting has the sign of eQVzz, for the ground level's tabulated quadrupole moment Q of +751 mb (Stone, IAEA, INDC(NDS)-0833, 2021). A site's number counts its element's sites in the structure's order.", "At Ir1, a coarser mesh of k-points changes the quadrupole splitting by 0.09 mm/s.", "By Löwdin's projections in the DFT code, Ir1's d orbitals hold 8.11 electrons, and dxy + dx²−y² − (dxz + dyz)/2 − dz² is 0.00, with z along the axis of Vzz; Ir2's d orbitals hold 8.14 electrons, and dxy + dx²−y² − (dxz + dyz)/2 − dz² is +0.01, with z along the axis of Vzz. These counts move charge from anions to cations, so they compare only between sites with like neighbours, and to about 0.03 electron. A positive imbalance makes Vzz more positive, but uneven p orbitals, which aren't counted, often outweigh it.", "The isomer shift is against Ir metal, from the density at the nucleus by a straight line that is fitted to the measured shifts of 7 sites. So few sites make the known error itself unsure, and five of them are complex ions, which we calculated in salts of our own choice."]}, "run_times": {"this_property": ["r²SCAN single point with electric field gradients (8 atoms, 2,700 k-points): 55 s on 4 vCPUs (Intel Xeon).", "r²SCAN single point with electric field gradients on a coarser k-mesh as a check (8 atoms, 1,200 k-points): 51 s on 4 vCPUs (Intel Xeon).", "r²SCAN single point (8 atoms, 576 k-points): 19 s on 4 vCPUs (AMD EPYC).", "Together these used 8.3 vCPU-minutes."]}}